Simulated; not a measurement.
{"formula": "RbSrPO4", "space_group": "Pnma", "property": "Seebeck coefficient against doping and temperature", "of": {"carriers": "holes"}, "method": {"name": "Boltzmann equation at a constant relaxation time, on r²SCAN's bands with spin–orbit coupling", "program": "The DFT code and BoltzTraP2 26.3.1", "known_error": "In our only tests with gaps over 1 eV in r²SCAN, on three oxides and TiCoSb, whose gaps reach 2.2 eV, it fell short of all 14 measured coefficients, typically by a third. Our checks add no k-points between the lines that a note describes, so a value can occasionally be off by several times what they show, above all where many bands cross near an edge, as in a supercell."}, "notes": ["Each mass is that of one parabolic band with as many holes and the same conductivity or Seebeck coefficient.", "The values without an axis are for grains of all orientations side by side.", "While one sign of carrier conducts, the coefficient depends on how the relaxation time changes with energy, and not on its length. The second set of values has scattering in proportion to the density of states, which in doped crystals missed measurements by more, nearly always falling short, and sometimes had the wrong sign.", "Doping only moves the Fermi level in the static crystal's bands, which is crude at 10²¹ per cm³. Phonon drag and polarons are left out, and whether the crystal can be so doped or so heated isn't calculated.", "The remaining notes are on the crystal's structure and ground state.", "The gap in r²SCAN is typically 20 to 30% too narrow, by our tests."], "caution": "Some of these results are doubtful; see the notes after them.", "structure": {"cell": {"a": 7.519, "b": 5.612, "c": 9.753}, "sites": [["Rb", "4c", 0.1499, 0.25, 0.0862], ["Sr", "4c", -0.0002, 0.25, 0.6947], ["P", "4c", 0.2233, 0.25, 0.4164], ["O", "4c", 0.0187, 0.25, 0.4238], ["O", "4c", 0.2989, 0.25, 0.5647], ["O", "8d", 0.2139, 0.5232, 0.8397]], "relaxed_in": "r²SCAN", "starting_structure": "a calculated one from the Materials Cloud three-dimensional crystals database, as copied in the data set Massive Atomic Diversity"}, "values": {"net_doping_per_cm3": [1e+18, 1e+19, 1e+20, 1e+21], "seebeck_coefficient_microvolt_per_K": {"300 K": [680, 483, 292, 138], "600 K": [798, 599, 402, 214], "900 K": [847, 649, 451, 256]}, "seebeck_coefficient_with_scattering_by_density_of_states_microvolt_per_K": {"300 K": [591, 394, 201, 44], "600 K": [708, 510, 314, 132], "900 K": [775, 576, 379, 188]}, "seebeck_coefficient_by_axis_microvolt_per_K": {"a": {"300 K": [681, 484, 295, 158], "600 K": [810, 611, 414, 226], "900 K": [849, 650, 452, 255]}, "b": {"300 K": [676, 479, 287, 126], "600 K": [788, 589, 392, 205], "900 K": [843, 645, 447, 253]}, "c": {"300 K": [687, 489, 297, 138], "600 K": [799, 601, 404, 215], "900 K": [851, 653, 455, 260]}}, "conductivity_over_relaxation_time_1e18_per_ohm_m_s": {"300 K": [0.0066, 0.066, 0.64, 5.1], "600 K": [0.0041, 0.041, 0.41, 3.7], "900 K": [0.003, 0.03, 0.3, 2.8]}, "conductivity_over_relaxation_time_by_axis_1e18_per_ohm_m_s": {"a": {"300 K": [0.0057, 0.057, 0.55, 4.4], "600 K": [0.0039, 0.039, 0.38, 3.5], "900 K": [0.0029, 0.029, 0.29, 2.7]}, "b": {"300 K": [0.0091, 0.091, 0.88, 6.9], "600 K": [0.0053, 0.053, 0.52, 4.6], "900 K": [0.0037, 0.037, 0.36, 3.4]}, "c": {"300 K": [0.0052, 0.051, 0.5, 4.1], "600 K": [0.0033, 0.033, 0.33, 2.9], "900 K": [0.0024, 0.024, 0.24, 2.2]}}, "fermi_level_below_the_valence_band_top_eV": {"300 K": [-0.14, -0.08, -0.01, 0.06], "600 K": [-0.35, -0.23, -0.11, 0.01], "900 K": [-0.6, -0.42, -0.24, -0.05]}, "conductivity_mass_in_electron_masses": {"300 K": [4.2, 4.3, 4.4, 5.5], "600 K": [6.8, 6.8, 6.9, 7.7], "900 K": [9.5, 9.5, 9.5, 10]}, "seebeck_mass_in_electron_masses": {"300 K": [4.3, 4.3, 4.4, 5.5], "600 K": [5.3, 5.3, 5.3, 5.4], "900 K": [5.2, 5.2, 5.1, 5.1]}, "highest_power_factor_over_relaxation_time_1e10_W_per_m_K2_s": {"300 K": 9.8, "600 K": 17, "900 K": 18}, "doping_at_that_power_factor_per_cm3": {"300 K": 1e+21, "600 K": 1e+21, "900 K": 1e+21}, "seebeck_coefficient_at_that_power_factor_microvolt_per_K": {"300 K": 138, "600 K": 214, "900 K": 256}, "gap_of_these_bands_eV": 6.06}, "ground_state": {"method": "r²SCAN", "program": "dft", "energy_above_hull_meV_per_atom": 0, "magnetic_order": "none"}, "notes_on_the_results": {"notes": ["The bands have a gap of 6.06 eV, against a gap of 6.06 eV without spin–orbit coupling.", "Within 0.3 eV of their top, the valence bands have maxima at Γ (one valley), at Γ (one valley, 0.07 eV lower), at the zone-boundary point k = (0.5, 0, 0) (one valley, 0.08 eV lower) and at Γ (one valley, 0.11 eV lower). Here k is in the reciprocal axes of the conventional cell. Valleys with a barrier of under 15 meV between them count as one. Where two bands cross, the interpolation can make the crossing look like a valley.", "The sums count the calculated bands' states within 1.2 eV of the band edges, with BoltzTraP2's limit on the Fermi function's argument (fd._FD_XMAX) set to 60. For the second set, our script finds the mean squared velocity at each energy in bins of 0.005 meV, on up to eight randomly shifted k-meshes.", "BoltzTraP2 interpolated the bands from 246 k-points that symmetry leaves distinct, and misses further points near the edges by about 1 meV. The crystal's lattice planes lie up to 9.8 Å apart, so each k-point near a band edge was put on a line of 12 across the zone, at right angles to those planes. As a check, the sums were repeated with lines of half as many, and with a Fourier series that is smoother from one line to the next, each time with other random shifts. That changes the given tables of Seebeck coefficients and conductivities by 4% or less, with a coefficient's size taken as at least 86 μV/K and at most 500.", "The highest power factor is sought among the dopings of 10¹⁷ to 10²¹ per cm³ that give the coefficient the carriers' own sign, and leave the Fermi level within 0.5 eV of the gap. At 300, 600 and 900 K it is still rising at one of those limits.", "The remaining notes are on the crystal's structure and ground state.", "Learned potentials relaxed some other structures of this formula and put them higher, and DFT didn't calculate them, so one may still be lower."]}, "run_times": {"this_property": ["r²SCAN+SOC single point with band energies, 3 runs (28 atoms, 24 k-points): from 28 s (bands at 24 k-points) to 2.5 min (bands at 49 k-points) on 16 vCPUs, summing to 3.5 min.", "r²SCAN+SOC single point with band energies (28 atoms, 24 k-points, bands at 170 k-points): 3.0 min on 16 vCPUs (Intel Xeon).", "BoltzTraP2, band interpolation and Boltzmann transport, 3 runs (28 atoms, 14 bands): from 15 s to 20 s (both of those: 246 irreducible k-points) on 4 vCPUs (AMD EPYC), summing to 54 s.", "BoltzTraP2, band interpolation and search for valleys (28 atoms, 14 bands, 82 irreducible k-points): 3 s on 4 vCPUs (AMD EPYC).", "Together these used 1.8 vCPU-hours."]}}